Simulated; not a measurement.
{"formula": "Sc3RuGa3Sn2", "space_group": "P-62m", "property": "Mössbauer parameters", "of": {"nucleus": "119Sn"}, "method": {"name": "r²SCAN", "program": "dft", "known_error": "In our tests its isomer shifts missed 27 measured ones by 0.12 mm/s on average, and its splittings were typically a quarter off, and too large for tin(II)."}, "notes": ["The parameters are for atoms at rest. Velocities are for the γ ray of 23.87 keV. The splitting has the sign of eQVzz, for the excited level's tabulated quadrupole moment Q of −132 mb (Stone, IAEA, INDC(NDS)-0833, 2021).", "The isomer shift is against CaSnO₃ or SnO₂, from the density at the nucleus by a straight line that is fitted to the measured shifts of 27 sites. How well it ranks similar crystals hasn't been tested.", "Spin–orbit coupling is left out, which can move the gradients at and beside Sn. In our tests it moved some heavy elements' by next to nothing, and Bi's in Bi₂Se₃ by over half."], "structure": {"cell": {"a": 6.989, "c": 4.174}, "sites": [["Sc", "3f", 0.3849, 0, 0], ["Ru", "1a", 0, 0, 0], ["Ga", "3g", 0.7752, 0, 0.5], ["Sn", "2d", "1/3", "2/3", 0.5]], "relaxed_in": "r²SCAN", "starting_structure": "a calculated one from the Alexandria database"}, "values": {"sites": {"Sn": {"isomer_shift_mm_per_s": 1.78, "quadrupole_splitting_mm_per_s": 0.93, "Vzz_1e21_V_per_m2": -11.3, "asymmetry": 0, "Vzz_axis": "along c"}}}, "ground_state": {"method": "r²SCAN", "program": "dft", "energy_above_hull_meV_per_atom": 35, "magnetic_order": "none"}, "notes_on_the_results": {"notes": ["By Löwdin's projections, Sn's valence shell holds 1.29 s and 3.19 p electrons, of which the p orbital along the axis of Vzz holds 1.21 electrons, and the two across it 0.99 each on average. These counts move charge from anions to cations, so they compare only between sites with like neighbours, and to about 0.03 electron. In our tests such counts followed large changes of a gradient, but not always those of about 10%. In a few test crystals an s electron was worth about +3.6 mm/s of shift, and a p electron −0.4."]}, "run_times": {"this_property": ["r²SCAN single point with electric field gradients (9 atoms, 2,880 k-points): 22 s on 16 vCPUs (AMD EPYC).", "r²SCAN single point with electric field gradients (9 atoms, 1,215 k-points): 35 s on 4 vCPUs (AMD EPYC).", "r²SCAN single point (9 atoms, 588 k-points): 32 s on 4 vCPUs (AMD EPYC).", "Together these used 10 vCPU-minutes."]}}